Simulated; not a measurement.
{"formula": "NbW3S8", "space_group": "Pmm2", "property": "optical response and colour of a metal", "method": {"name": "r²SCAN+rVV10", "program": "dft", "known_error": "In our tests on 21 metals, its reflectance near 633 nm missed the measured one by 4 percentage points in the median, but by 19 to 28 in copper, TiN and AuAl₂, and in an earlier test by 38 in VN."}, "notes": ["The spectrum is that of independent particles, without local fields or spin–orbit coupling. The free electrons' damping isn't calculated, but taken as 0.1 eV. The transitions between bands are smeared by 0.1 eV, and their lifetimes, which would smooth peaks and dips, are left out.", "A reflectance is a flat surface's at normal incidence, and the colour is that of its mirror reflection in daylight. They and ε are means over polarisations. The film is free-standing and has that mean ε, and the sunlight is AM1.5G. The sphere is far smaller than the wavelength, and a value for a range is a mean over photon energy.", "Local fields would change ε most for light polarised perpendicular to its layers.", "The lowest plasmon is taken as the first energy at which ε₁ rises through zero with an ε₂ under 2, or under 5 if that zero is sharp. The strongest peak of energy loss can lie far higher. Over 8 eV ε₁ often grazes zero, so the plasmon can be many eV wide, and another zero could have counted. Its energy hasn't been tested against measurement."], "values": {"unscreened_plasma_energy_of_free_electrons_eV": 1.72, "least_unscreened_plasma_energy_over_polarisations_eV": 1.02, "polarisation_of_plasmon_and_onset": "along c", "lowest_plasmon_eV": 22.5, "interband_onset_eV": 0.36, "reflectance_percent": {"450 nm": 40, "550 nm": 33, "633 nm": 32, "650 nm": 32}, "permittivity_at_633_nm": {"ε1": 13, "ε2": 2.9}, "interband_ε2": {"0.5 eV": 7.2, "0.75 eV": 5.8, "1 eV": 1.3, "1.25 eV": 0.61, "1.5 eV": 0.3, "2 eV": 3.0, "3 eV": 12, "5 eV": 12}, "colour_CIELAB": {"L*": 64, "a*": 2, "b*": -7, "C*": 7}, "sunlight_absorbed_by_an_opaque_piece_percent": 69, "daylight_through_a_10_nm_film_percent": 53, "width_of_hyperbolic_range_eV": 0.16, "absorption_of_a_small_sphere_in_water_um2_per_um3": {"400 to 700 nm": 3.1, "700 to 1350 nm": 0.93}, "mean_interband_ε2_from_800_to_2500_nm": 2.5}, "structure": {"cell": {"a": 3.214, "b": 12.32, "c": 5.574}, "sites": [["Nb", "1a", 0, 0, 0], ["W", "1b", 0, 0.5, 0.3382], ["W", "1c", 0.5, 0, 0.5094], ["W", "1d", 0.5, 0.5, 0.8382], ["S", "2g", 0, 0.1253, 0.3434], ["S", "2g", 0, 0.3746, 0.0049], ["S", "2h", 0.5, 0.1285, 0.8336], ["S", "2h", 0.5, 0.3746, 0.5049]], "relaxed_in": "r²SCAN+rVV10", "starting_structure": "a calculated one from the Materials Project"}, "ground_state": {"method": "r²SCAN+rVV10", "program": "dft", "energy_above_hull_meV_per_atom": 12, "magnetic_order": "none"}, "notes_on_the_results": {"notes": ["The free electrons' plasma energy is 1.72 eV (1.7 along a, 1.0 along b and 2.3 along c). The plasmon is given for light polarised along c, where the crystal conducts best. That polarisation's ε₁ first rises through zero at 0.56 eV, but with an ε₂ of 4.4 that is too damped to count as a plasmon. With such a loss a zero counts only if its width is under a fifth of its energy, and this one's width is 0.14 eV, which depends on the assumed damping. The lowest zero that is sharp, or has little loss, is the plasmon at 22.50 eV.", "Up to 8 eV, the mean ε₂ of the transitions between bands has local peaks of 14 at 0.4 eV, 14 at 3.2 eV, 12 at 5.1 eV and 12 at 6.4 eV. For light polarised along c, the ε₂ of the transitions between bands first reaches 1 at 0.36 eV. A clear window, in which it stays under 1 just above the plasmon, is looked for only where the plasmon lies under 5 eV.", "At 633 nm, by axis, ε is 16 + 4.3i along a, 8.4 + 0.21i along b and 15 + 4.3i along c. Depending on the polarisation, it reflects 37% along a, 24% along b and 36% along c, a contrast of 13 points.", "Between 0.5 and 5 eV, a small sphere of it in water absorbs with its most prominent peak at 0.76 eV, where its cross-section for each volume is 7.3 μm² per μm³ and ε is 0.06 + 4.8i for the polarisation that absorbs most. By 5 eV that cross-section has risen further, to 24. The sphere's plasmon needs ε₁ near −3.5 and a small ε₂.", "From 0.33 eV to 0.49 eV the crystal is hyperbolic: ε₁ is negative for one polarisation and positive for another, and in both larger in size than ε₂. The loss matters least at 0.36 eV, where ε is 5.3 + 50i along a, 4.8 + 2.4i along b and −22 + 11i along c. Its lower end is set by the positive ε₁, and just beyond it ε is 2.8 + 3.2i along b. Its upper end is set by the negative ε₁, and just beyond it ε is −4.7 + 5.0i along c.", "The remaining notes are on the crystal's structure and ground state.", "The ground state's Fermi level lies about 0.9 eV below a gap of about 0.5 eV, with 1 hole between them for every 12 atoms."]}, "run_times": {"this_property": ["r²SCAN+rVV10 single point with independent-particle optics (12 atoms, 288 k-points, 144-point k-mesh for the optics, 137 bands, k·p interpolation between the k-points): 38 s on 16 vCPUs (AMD EPYC)."]}}